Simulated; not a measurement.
{"formula": "ZnNi2TeO6", "space_group": "Pnnm", "property": "effective masses", "method": {"name": "r²SCAN+U without spin–orbit coupling or phonons, as the bare bands' conductivity masses, averaged over each edge's carriers at 300 K", "program": "The DFT code and BoltzTraP2 26.3.1"}, "notes": ["A carrier's mass is the harmonic mean over directions.", "The distance to the next band is the least at one k-point, among the states within 0.1 eV of the edge.", "The moments are held in their order, which a real crystal may have lost at 300 K. Another order, even of nearly the same energy, can halve or double a heavy mass.", "These masses can depend strongly on the U, and with the same U two codes differed by a quarter in one of our tests. Real carriers in such a crystal may hop as small polarons, which are left out.", "Coordinates of k are in the reciprocal axes of the conventional cell.", "The remaining notes are on the crystal's structure and ground state.", "In our tests on oxides of divalent Mn or Ni, the gap in r²SCAN with a U was mostly too narrow, by up to 1.8 eV.", "r²SCAN+U can choose the wrong magnetic order, or give one to a crystal that really has none."], "caution": "Some of these results are doubtful; see the notes after them.", "structure": {"cell": {"a": 5.034, "b": 5.146, "c": 8.424}, "sites": [["Zn", "2a", 0, 0, 0], ["Ni", "4f", 0, 0.5, 0.3], ["Te", "2b", 0, 0, 0.5], ["O", "4g", 0.3094, 0.1757, 0], ["O", "8h", 0.2222, 0.1661, 0.3421]], "relaxed_in": "r²SCAN+U (U = 2.4 eV on Ni)", "starting_structure": "a calculated one from the Alexandria database"}, "values": {"electron_mass_mₑ": 0.36, "electron_masses_by_direction_mₑ": {"along b": 0.33, "along a": 0.37, "along c": 0.37}, "electron_density_of_states_mass_mₑ": 0.35, "effective_density_of_conduction_states_at_300_K_per_cm3": 5.2e+18, "conduction_bottom_at": "Γ", "distance_to_the_next_conduction_band_of_its_spin_eV": 1.39, "hole_mass_mₑ": 7.5, "hole_masses_by_direction_mₑ": {"along c": 5.9, "along a": 6.9, "along b": 12}, "hole_density_of_states_mass_mₑ": 14, "effective_density_of_valence_states_at_300_K_per_cm3": 1.3e+21, "valence_top_at": "near k = (0.27, 0, 0)", "distance_to_the_next_valence_band_of_its_spin_eV": 0.0}, "ground_state": {"method": "r²SCAN+U", "program": "dft", "energy_above_hull_meV_per_atom": 58, "magnetic_order": "antiferromagnetic"}, "notes_on_the_results": {"on_the_method": {"known_error": "We have no test on magnets or on bands as narrow as its holes', whose masses depend strongly on the functional and the U, and whose real carriers often hop as small polarons."}}, "run_times": {"this_property": ["r²SCAN+U single point with band energies, 7 runs (20 atoms, 180 k-points, spin-polarised): from 33 s (bands at 1 k-point) to 1.9 min (bands at 320 k-points) on 16 vCPUs (AMD EPYC), summing to 7.2 min.", "BoltzTraP2, band interpolation and Boltzmann transport (20 atoms, 10 bands, 463 irreducible k-points): 30 s on 4 vCPUs (AMD EPYC).", "Together these used 1.9 vCPU-hours."]}}